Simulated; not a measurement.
{"formula": "HgC4N2H4Cl2", "space_group": "Imma", "property": "electric field gradients and quadrupole couplings", "method": {"name": "r²SCAN+rVV10", "program": "dft", "known_error": "These runs use's own PAW data, which differ from the ground state's."}, "notes": ["The gradients are for atoms at rest. Vzz is the tensor's principal value of largest size. A coupling is the size of eQVzz/h, for the isotope's tabulated quadrupole moment Q (Stone, IAEA, INDC(NDS)-0833, 2021). A site's number counts its element's sites in the structure's order.", "Spin–orbit coupling is left out, which can move the gradients at and beside Hg. In our tests it moved some heavy elements' by next to nothing, and Bi's in Bi₂Se₃ by over half.", "We haven't compared a gradient at Hg with measurement, so the known error doesn't cover it.", "Our tests had no ²H, and no ¹⁴N in a molecule. Where water or a CH₃, NH₃ or NH₄ group turns, a measured coupling is an average, and can be far smaller.", "The remaining notes are on the crystal's structure and ground state.", "Another structure of this formula may hold other molecules, as an isomer does, and then isn't a form of the same compound.", "The gap in r²SCAN+rVV10 is typically 20 to 30% too narrow, by our tests."], "caution": "Some of these results are doubtful; see the notes after them.", "values": {"sites": {"Hg": {"Vzz_1e21_V_per_m2": -9.76, "asymmetry": 0.83, "Vzz_axis": "towards a neighbouring N", "isotope": "201Hg", "quadrupole_coupling_size_MHz": 91.3, "highest_NQR_line_MHz": 50.6}, "C1": {"Vzz_1e21_V_per_m2": 4.55, "asymmetry": 0.15}, "C2": {"Vzz_1e21_V_per_m2": 3.69, "asymmetry": 0.7}, "N": {"Vzz_1e21_V_per_m2": -8.19, "asymmetry": 0.2, "isotope": "14N", "quadrupole_coupling_size_MHz": 4.05, "highest_NQR_line_MHz": 3.24}, "H1": {"Vzz_1e21_V_per_m2": 2.74, "asymmetry": 0.03, "isotope": "2H", "quadrupole_coupling_size_MHz": 0.189, "highest_NQR_line_MHz": 0.143}, "H2": {"Vzz_1e21_V_per_m2": 2.69, "asymmetry": 0.07, "isotope": "2H", "quadrupole_coupling_size_MHz": 0.186, "highest_NQR_line_MHz": 0.143}, "Cl": {"Vzz_1e21_V_per_m2": -8.69, "asymmetry": 0.18, "isotope": "35Cl", "quadrupole_coupling_size_MHz": 17.2, "highest_NQR_line_MHz": 8.63}}}, "structure": {"cell": {"a": 7.142, "b": 7.239, "c": 12.899}, "sites": [["Hg", "4c", 0.25, 0.25, 0.25], ["C", "8i", 0.0964, 0.25, 0.5979], ["C", "8i", 0.1868, 0.25, 0.5022], ["N", "8i", 0.0923, 0.25, 0.4137], ["H", "8i", 0.1769, 0.25, 0.6688], ["H", "8i", 0.1622, 0.25, 0.0052], ["Cl", "8h", 0, 0.0044, 0.1749]], "relaxed_in": "r²SCAN+rVV10", "starting_structure": "a measured one from the Crystallography Open Database"}, "ground_state": {"method": "r²SCAN+rVV10", "program": "dft", "energy_above_hull_meV_per_atom": 312, "magnetic_order": "none"}, "notes_on_the_results": {"notes": ["Where the asymmetry is near 1, Vzz's sign and axis say little.", "The remaining notes are on the crystal's structure and ground state.", "Its volume ends 5% smaller than in the measured structure from which it began. The calculation leaves out thermal and zero-point expansion.", "Another structure of this formula, a measured one (COD 2203719) in space group C2/m, lies 53 meV per atom below the crystal."]}, "run_times": {"this_property": ["r²SCAN+rVV10 single point with electric field gradients (26 atoms, 135 k-points): 40 s on 4 vCPUs (Intel Xeon)."]}}